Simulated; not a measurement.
{"material": "amorphous SiO₂/largely crystalline HfO₂ with an oxide layer of 50% Ge and 50% Li, at 3.6×10¹⁴ cations/cm²", "family": "thinner and thicker dipole layers between amorphous silica and largely crystalline hafnia", "design": {"dopant": "Li", "codopant": "Ge", "share": 50, "cations": 4}, "added_cations_1e14_per_cm2": {"Ge": 1.81, "Li": 1.81}, "method": "Learned potentials made this structure. NEP89 quenched the two films, and PET-MAD relaxed them, and then, with every mass set to 25 u, melted the middle of the stack at 5000 K, held it at 3200 K for 4.5 ps, cooled it to 1400 K in 9 ps and then to 100 K, and relaxed it. r²SCAN at 500 eV (PAW, Γ point, dipole correction) then relaxed it for up to 12 steps, towards 0.12 eV/Å. Atoms tagged 0 stayed where the potentials put them, and those tagged 2 moved as one body. The undoped stacks' and crystalline oxides' values were calculated beforehand in the DFT code, with the same PAW files. A threshold shift is the vacuum step of a blank, which is the same stack with a layer of HfO₂, less this stack's. The blank's layer has as many cations as this one. What HSE06 adds to the blank is taken from a blank with eight. No cell was tested for whether bonds still join the silica to the hafnia.", "check_against_measurements": "At this dose the method failed its check. With La, Al and Y, mean shifts from the blank were 0.165 V off, where predicting no shift gives 0.166, though the three came out in the measured order. From the stack with no layer, which wasn't the check's zero, they were 0.05 V off. The measured values were interpolated or scaled from other doses, and the other elements and quantities are unchecked at this one. No measured shift was compared for Ge. No measured shift was compared for Li.", "limits": "There is no silicon channel, gate metal or fixed charge, and the layer was put at the interface by hand. The potentials have no explicit long-range electrostatics. PET-MAD's energies favour large dipoles more than r²SCAN's do, so it probably exaggerates differences between layers. The slab's free faces can set its gap. The melt's height is fixed by an assumed volume for each oxide, which the added thickness mostly repeats.", "note": "This is one small glass. Its step scatters from glass to glass by 0.6 to 1.2 V, depending on the layer, so only the mean of many is a prediction. A state's shares are as the DFT code divides it among the atoms, and another division would give other shares.", "zero_of_the_shifts": "The blank only adds HfO₂ to HfO₂, which should shift nothing, yet its vacuum step lies 0.21 ± 0.05 V from that of the stack with no layer, for an unknown cause. So the zero of these shifts is unsure by about that much, and those from the blank were mostly more negative than the measured ones.", "threshold_shift_of_all_cells_V": {"mean": -0.476, "standard_error": 0.076, "cells": 126, "mean_from_the_stack_with_no_layer": -0.257}, "r2SCAN": {"vacuum_step_hafnia_less_silica_eV": -0.938, "slab_gap_eV": 3.398, "highest_filled_state_shares": {"O": 0.93, "Si": 0.05, "Hf": 0.0, "Li": 0.03, "Ge": 0.0}, "lowest_empty_state_shares": {"O": 0.52, "Si": 0.06, "Hf": 0.15, "Li": 0.01, "Ge": 0.26}, "threshold_shift_V": -0.29, "largest_force_left_eV_per_angstrom": 0.091, "dopants": {"Ge": {"effective_coordination_number": 3.96, "oxygen_bond_angstrom": 1.783, "share_of_its_oxygens_on_Si": 0.25, "share_of_its_oxygens_on_Hf": 0.88}, "Li": {"effective_coordination_number": 1.56, "oxygen_bond_angstrom": 1.833, "share_of_its_oxygens_on_Si": 1.0, "share_of_its_oxygens_on_Hf": 0.0}}, "Si_O_Si_bridges": 41, "oxygens_on_one_Si": 15, "O_O_bonds": 0}, "structure_from_the_learned_potentials": {"cell_angstrom": [10.5, 10.5, 27.0], "elements": "O Si Si O O O Si O O O O Si O Si Si O Si Si O O O Si Si O O O O O O O O O Si O O O Si Si O O O Si O O O O Si O Si O Si O O O O Si O O Si Si O O Si Si O O Si O Si O O O Hf O O Hf O O Hf O O O Hf Hf Hf O O Hf O O Hf O O Hf O O O Hf O O O O O O Hf Hf O O O O O O O O O O O Hf Hf O O O O O O Hf Hf O O Hf O O Hf Hf Hf O O O O Hf O Hf Hf Hf Li O Ge O O O O Li Ge", "tags": "110111100111101011111011101101111001010000000011000001100111110010010000122122112221122122111222111111122111211212221221112122122211222221111221111111111", "positions_angstrom": [[1.464, 2.388, 9.291], [1.811, 8.033, 9.132], [0.545, 3.571, 8.618], [2.127, 0.838, 16.438], [10.236, 4.215, 9.963], [8.576, 3.049, 12.137], [4.69, 1.367, 11.547], [4.433, 6.752, 5.032], [5.133, 9.379, 5.528], [8.843, 9.283, 10.224], [4.906, 5.679, 9.294], [9.484, 7.835, 10.412], [0.068, 1.002, 18.359], [8.955, 9.348, 6.668], [5.58, 1.093, 14.299], [5.259, 4.156, 5.088], [9.37, 6.426, 13.155], [7.41, 7.51, 17.143], [2.471, 4.213, 13.587], [5.221, 1.388, 10.038], [10.151, 5.007, 12.61], [8.358, 6.497, 7.922], [2.675, 9.645, 11.367], [5.862, 1.398, 12.668], [0.647, 2.661, 11.784], [4.256, 7.725, 7.469], [8.77, 6.722, 9.476], [9.328, 7.47, 11.956], [6.817, 6.023, 7.845], [3.969, 10.465, 11.801], [8.897, 7.993, 16.644], [7.296, 1.504, 14.617], [5.949, 0.13, 9.226], [9.848, 2.943, 7.644], [9.446, 10.3, 7.882], [4.972, 10.064, 14.36], [4.066, 5.213, 5.466], [0.839, 1.581, 10.581], [5.896, 3.523, 7.498], [5.955, 1.586, 5.572], [10.474, 4.151, 5.355], [6.244, 3.152, 5.952], [1.408, 8.662, 7.705], [2.59, 8.597, 5.464], [10.284, 9.016, 5.743], [8.441, 7.936, 7.242], [9.979, 3.76, 11.53], [9.837, 1.205, 10.114], [6.064, 0.06, 6.186], [7.864, 3.404, 5.765], [1.165, 8.214, 6.172], [2.559, 4.74, 5.018], [1.379, 4.453, 7.521], [7.466, 0.829, 9.283], [1.505, 0.25, 11.145], [1.242, 4.994, 5.97], [0.971, 6.608, 6.001], [2.455, 6.56, 8.978], [3.84, 3.438, 13.238], [8.91, 0.136, 9.358], [5.906, 9.202, 9.84], [6.995, 4.188, 9.745], [9.262, 3.897, 6.43], [3.867, 6.323, 8.258], [2.872, 8.946, 9.926], [5.434, 0.229, 7.686], [4.122, 8.143, 5.871], [0.545, 7.87, 10.087], [6.134, 4.733, 8.559], [9.126, 5.378, 7.072], [7.634, 10.082, 6.029], [3.843, 5.244, 7.065], [0.876, 4.647, 14.666], [5.562, 7.71, 20.165], [5.561, 10.433, 19.972], [0.327, 7.238, 16.346], [9.062, 7.709, 20.164], [7.314, 5.223, 21.927], [6.159, 5.533, 14.448], [2.088, 8.572, 15.534], [9.064, 10.432, 19.972], [0.311, 2.782, 21.977], [9.062, 3.93, 21.554], [9.205, 4.645, 17.926], [3.674, 8.559, 14.21], [3.811, 5.224, 21.927], [9.06, 2.458, 20.164], [5.394, 5.187, 17.84], [3.811, 8.032, 21.979], [7.312, 2.782, 21.982], [9.223, 10.071, 17.768], [4.064, 1.33, 18.28], [9.791, 5.362, 16.157], [9.063, 9.179, 21.555], [0.313, 8.031, 21.978], [0.313, 10.474, 21.929], [7.121, 4.01, 18.049], [0.274, 2.013, 16.661], [6.357, 6.569, 16.294], [4.183, 2.214, 14.392], [3.733, 3.838, 17.977], [7.286, 1.051, 18.114], [9.597, 0.419, 16.108], [0.311, 5.224, 21.927], [2.063, 3.929, 21.553], [3.676, 2.384, 16.577], [1.848, 5.883, 16.043], [5.133, 4.379, 13.226], [7.312, 10.472, 21.929], [2.524, 8.613, 12.594], [3.698, 2.624, 11.831], [9.064, 5.183, 19.969], [7.546, 3.943, 14.88], [2.063, 10.432, 19.972], [5.563, 5.184, 19.971], [5.563, 2.458, 20.166], [8.97, 2.883, 16.881], [5.563, 3.93, 21.554], [7.312, 6.594, 20.453], [1.866, 3.348, 16.078], [10.146, 2.884, 14.531], [5.339, 3.978, 16.132], [2.063, 2.458, 20.164], [6.906, 8.976, 17.602], [3.812, 2.782, 21.98], [3.812, 1.343, 20.455], [5.448, 10.397, 17.893], [7.313, 8.031, 21.981], [2.061, 5.183, 19.97], [2.062, 9.179, 21.554], [0.465, 3.665, 18.158], [3.778, 6.319, 18.306], [0.311, 6.594, 20.452], [5.563, 9.18, 21.555], [0.311, 1.343, 20.454], [2.062, 7.71, 20.162], [3.812, 10.473, 21.93], [3.842, 9.268, 17.429], [4.745, 6.984, 14.168], [7.034, 2.622, 16.62], [5.461, 1.204, 16.151], [7.311, 1.344, 20.455], [3.812, 6.594, 20.453], [2.051, 4.966, 17.884], [7.23, 2.558, 10.347], [0.037, 6.746, 14.253], [8.453, 2.792, 13.925], [7.847, 6.235, 13.619], [0.639, 8.999, 17.576], [0.355, 6.332, 18.256], [7.504, 6.459, 18.372], [5.968, 7.454, 9.812], [2.2, 9.65, 16.985]]}, "structure_after_r2SCAN": {"cell_angstrom": [10.5, 10.5, 27.0], "elements": "O Si Si O O O Si O O O O Si O Si Si O Si Si O O O Si Si O O O O O O O O O Si O O O Si Si O O O Si O O O O Si O Si O Si O O O O Si O O Si Si O O Si Si O O Si O Si O O O Hf O O Hf O O Hf O O O Hf Hf Hf O O Hf O O Hf O O Hf O O O Hf O O O O O O Hf Hf O O O O O O O O O O O Hf Hf O O O O O O Hf Hf O O Hf O O Hf Hf Hf O O O O Hf O Hf Hf Hf Li O Ge O O O O Li Ge", "tags": "110111100111101011111011101101111001010000000011000001100111110010010000122122112221122122111222111111122111211212221221112122122211222221111221111111111", "positions_angstrom": [[1.452, 2.379, 9.277], [1.848, 8.079, 9.132], [0.545, 3.571, 8.618], [2.287, 1.054, 16.353], [10.291, 4.282, 9.941], [8.652, 3.189, 12.106], [4.702, 1.39, 11.544], [4.433, 6.752, 5.032], [5.133, 9.379, 5.528], [8.821, 9.314, 10.19], [4.908, 5.669, 9.286], [9.502, 7.886, 10.372], [0.222, 1.218, 18.254], [8.955, 9.348, 6.668], [5.74, 1.248, 14.244], [5.259, 4.156, 5.088], [9.474, 6.55, 13.128], [7.567, 7.745, 17.011], [2.608, 4.369, 13.487], [5.136, 1.324, 10.012], [10.257, 5.126, 12.574], [8.358, 6.497, 7.922], [2.666, 9.687, 11.355], [5.946, 1.453, 12.58], [0.684, 2.718, 11.765], [4.256, 7.725, 7.469], [8.789, 6.742, 9.468], [9.372, 7.566, 11.919], [6.817, 6.023, 7.845], [3.933, 10.517, 11.92], [9.054, 8.197, 16.504], [7.44, 1.65, 14.512], [5.942, 0.116, 9.223], [9.848, 2.943, 7.644], [9.446, 10.3, 7.882], [5.146, 10.22, 14.372], [4.066, 5.213, 5.466], [0.822, 1.609, 10.582], [5.896, 3.523, 7.498], [5.955, 1.586, 5.572], [10.474, 4.151, 5.355], [6.244, 3.152, 5.952], [1.408, 8.662, 7.705], [2.59, 8.597, 5.464], [10.284, 9.016, 5.743], [8.441, 7.936, 7.242], [10.062, 3.863, 11.515], [9.814, 1.234, 10.126], [6.064, 0.06, 6.186], [7.864, 3.404, 5.765], [1.165, 8.214, 6.172], [2.559, 4.74, 5.018], [1.379, 4.453, 7.521], [7.443, 0.855, 9.287], [1.495, 0.29, 11.157], [1.242, 4.994, 5.97], [0.971, 6.608, 6.001], [2.482, 6.598, 9.015], [3.976, 3.593, 13.139], [8.894, 0.173, 9.345], [5.928, 9.185, 9.836], [7.004, 4.186, 9.738], [9.262, 3.897, 6.43], [3.867, 6.323, 8.258], [2.89, 9.054, 9.885], [5.434, 0.229, 7.686], [4.122, 8.143, 5.871], [0.564, 7.94, 10.063], [6.134, 4.733, 8.559], [9.126, 5.378, 7.072], [7.634, 10.082, 6.029], [3.843, 5.244, 7.065], [1.028, 4.838, 14.58], [5.729, 7.959, 20.052], [5.728, 10.682, 19.858], [0.488, 7.458, 16.229], [9.228, 7.958, 20.05], [7.48, 5.472, 21.813], [6.244, 5.678, 14.383], [2.287, 8.791, 15.425], [9.231, 10.682, 19.859], [0.478, 3.032, 21.863], [9.228, 4.179, 21.44], [9.366, 4.869, 17.831], [3.819, 8.75, 14.051], [3.978, 5.473, 21.813], [9.226, 2.708, 20.05], [5.547, 5.463, 17.724], [3.978, 8.281, 21.865], [7.478, 3.031, 21.868], [9.364, 10.292, 17.669], [4.244, 1.578, 18.174], [9.956, 5.55, 16.057], [9.23, 9.428, 21.442], [0.479, 8.28, 21.865], [0.479, 10.723, 21.816], [7.252, 4.254, 17.951], [0.415, 2.23, 16.569], [6.487, 6.825, 16.184], [4.352, 2.404, 14.318], [3.905, 4.085, 17.841], [7.449, 1.285, 18.034], [9.717, 0.648, 16.017], [0.477, 5.473, 21.813], [2.229, 4.178, 21.44], [3.82, 2.598, 16.476], [2.002, 6.099, 15.935], [5.261, 4.545, 13.092], [7.478, 10.721, 21.816], [2.53, 8.599, 12.525], [3.781, 2.702, 11.785], [9.23, 5.432, 19.856], [7.682, 4.092, 14.812], [2.229, 10.681, 19.858], [5.729, 5.433, 19.857], [5.729, 2.708, 20.053], [9.118, 3.1, 16.828], [5.729, 4.179, 21.44], [7.478, 6.844, 20.34], [2.01, 3.563, 15.987], [10.286, 3.055, 14.473], [5.49, 4.274, 15.992], [2.229, 2.707, 20.05], [7.089, 9.217, 17.491], [3.979, 3.032, 21.866], [3.978, 1.592, 20.341], [5.611, 10.619, 17.791], [7.479, 8.28, 21.867], [2.228, 5.432, 19.857], [2.229, 9.428, 21.441], [0.63, 3.891, 18.067], [3.936, 6.567, 18.198], [0.478, 6.843, 20.339], [5.729, 9.429, 21.442], [0.477, 1.592, 20.34], [2.228, 7.959, 20.049], [3.978, 10.722, 21.816], [3.996, 9.501, 17.386], [4.863, 7.166, 14.062], [7.189, 2.858, 16.558], [5.623, 1.44, 16.073], [7.478, 1.593, 20.342], [3.978, 6.844, 20.339], [2.207, 5.19, 17.781], [7.259, 2.585, 10.422], [0.179, 6.922, 14.159], [8.595, 2.932, 13.885], [7.97, 6.361, 13.621], [0.794, 9.223, 17.442], [0.516, 6.564, 18.138], [7.672, 6.707, 18.252], [6.051, 7.429, 9.788], [2.369, 9.862, 16.885]]}, "run_times": ["melt and quench of 2 cells with the learned potential PET-MAD, 64 runs (153 atoms): 1,897 to 5,195 s each on 4 vCPUs (AMD EPYC, Intel Xeon).", "r²SCAN relaxation, 127 runs (153 atoms): 91 to 842 s each on 16 vCPUs (AMD EPYC, Intel Xeon).", "HSE06 single point, 4 runs (153 atoms): 380 to 517 s each on 16 vCPUs (AMD EPYC)."]}